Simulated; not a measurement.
{"formula": "CaNi2RuO6", "space_group": "R3", "property": "orbital make-up of the electronic states", "method": {"name": "r²SCAN+U (U = 2.4 eV on Ni), with Löwdin's projections of the states", "program": "our DFT code", "known_error": "In our tests on eleven compounds of Cr to Ni, VASP's U, which acts on other orbitals than our DFT code's, gave the d states 1 to 9 points more of the valence edge, in one made the lowest empty state another band's, and moved the d states' centre up by up to 0.4 eV and the anion's p down by up to 0.6 in the five where those were compared, while another choice of orbitals often changes a share by 10 to 60% of itself."}, "notes": ["Our DFT code projects the states on free atoms' orbitals, made orthogonal by Löwdin's method, and our own script averages over energy, so counts and shares are approximate.", "A shell's centre is the mean energy of the middle 80% of its filled states, over all its element's atoms, and its marks are the means around their 10% and 90% points. Its count includes its share of the bonds, so a formally empty shell has one too.", "What a shell has below the lowest energy that is counted, as in the 2s bands of N, O and F, is left out, so its count can be short.", "Energies are from the valence-band top, and states are counted down to −12 eV. A shell may have gaps between its marks, so its centre is a mean and needn't be a level. Weight in a distant band can pull a mark far out, and the centre too.", "The U lowers the filled states of the shell that it acts on and raises the empty ones, so these figures depend on its size.", "The shares of the highest filled and the lowest empty state are means over any states that are degenerate with them. Those within 0.3 eV can differ, since a flatter band nearby can outweigh that state.", "The rest of the states lies in shells that aren't named, such as most elements' outer s, or in no orbital, as between the atoms. Most metals' empty p shells aren't projected on, so their neighbours' counts and shares take in part of that weight.", "The empty d shell of Ca is projected on for the shares, and not for the counts.", "The d shell of Ca is wide enough to take in part of the neighbours' states, so its weight in the filled states can be too high.", "The remaining notes are on the crystal's structure and ground state.", "r²SCAN+U can choose the wrong magnetic order, or give one to a crystal that really has none."], "caution": "The crystal's structure or ground state is in some doubt; see the notes after the results.", "structure": {"cell": {"a": 5.164, "c": 14.145}, "sites": [["Ca", "3a", 0, 0, 0], ["Ni", "3a", 0, 0, 0.2073], ["Ni", "3a", 0, 0, 0.7217], ["Ru", "3a", 0, 0, 0.5218], ["O", "9b", 0.0046, 0.3258, 0.124], ["O", "9b", 0.0808, 0.7261, 0.2784]], "relaxed_in": "r²SCAN+U (U = 2.4 eV on Ni)", "starting_structure": "a calculated one from the Alexandria database"}, "values": {"filled_shells": {"Ni 3d": {"electrons_per_atom": 8.1, "centre_eV": -3.24, "lower_mark_eV": -5.6, "upper_mark_eV": -1.2}, "Ru 4d": {"electrons_per_atom": 5.5, "centre_eV": -4.08, "lower_mark_eV": -6.4, "upper_mark_eV": -0.3}, "O 2p": {"electrons_per_atom": 5.0, "centre_eV": -3.15, "lower_mark_eV": -6.0, "upper_mark_eV": -0.8}}, "shares_within_0.3_eV_of_the_valence_band_top_percent": {"O 2p": 57, "Ru 4d": 27, "Ni 3d": 12, "Ca 3d": 1, "the rest": 3}, "shares_within_0.3_eV_of_the_conduction_band_bottom_percent": {"O 2p": 56, "Ni 3d": 32, "Ru 4d": 7, "Ca 3d": 1, "the rest": 4}, "shares_of_the_highest_filled_state_percent": {"O 2p": 60, "Ru 4d": 20, "Ni 3d": 16, "Ca 3d": 1, "the rest": 3}, "shares_of_the_lowest_empty_state_percent": {"O 2p": 57, "Ni 3d": 32, "Ru 4d": 5, "Ca 3d": 1, "the rest": 5}}, "ground_state": {"method": "r²SCAN+U", "program": "our DFT code", "energy_above_hull_meV_per_atom": 77, "magnetic_order": "antiferromagnetic", "kind_of_order_is_decided_in_this_method": false}, "notes_on_the_results": {"notes": ["The remaining notes are on the crystal's structure and ground state.", "The magnetic order is in doubt, since the runs that ranked the orders may have filled the orbitals differently.", "In its magnetic order, a distortion strains the crystal by up to 1.7% and shifts atoms by up to 0.08 Å, which is averaged out in the structure that is given.", "The electrons with a U may settle in several states, and this is the lowest that a search found in this cell.", "The crystal has moments on Ru, which has no U, and in our tests on such compounds the gap in r²SCAN+U was typically a third of HSE06's.", "The ground state leaves out spin–orbit coupling, which is strong on Ru, and can change or remove the moments, and with them the order and any gap."]}, "run_times": {"this_property": ["Our DFT code, r²SCAN+U single point with density of states, 2 runs (20 atoms, 168 k-points, 1,008-point k-mesh for the density of states, spin-polarised): 6.9 to 14 min each on 16 vCPUs (AMD EPYC).", "Of these, the runs added for the analysis of the shells (methods run: r²SCAN+U) used 3.7 vCPU-hours.", "Of these, the runs added for the analysis of the band edges (methods run: r²SCAN+U) used 1.8 vCPU-hours.", "A calculation may also rest on runs that weren't added for it."]}}